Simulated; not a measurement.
{"material": "amorphous Ca₀.₈Ti₀.₂O₁.₂ on 4H-SiC", "family": "amorphous insulators on GaN and silicon carbide", "design": {"channel": "4H-SiC", "host": "Ca", "guest": "Ti", "share": 0.2, "nitrogen": 0}, "what": "one cell of amorphous Ca₀.₈Ti₀.₂O₁.₂", "formula": "Ca40Ti10O60", "method": "Quenched from the melt with the learned potential PET-MAD, which also gave the vibrations, and relaxed with its cell in r²SCAN (our DFT code). The gap with vibrations is from one snapshot, so its difference from the gap at rest is noisy. A gap is at Γ. It passes over one filled level for every 20 anions, and up to as many empty ones that are spread over fewer than ten atoms. The optical permittivity is from r²SCAN in VASP.", "check_against_measurements": {"summary": "Barriers for holes were compared with 18 photoemission values from three groups, mostly of simple oxides on GaN. A change of insulator within one group's values was 0.63 eV off, against 1.03 eV for predicting no change, but among the metal oxides alone it was hardly better than predicting no change. Barriers for electrons failed the same check (1.6 eV off, no better than no change), and oxynitrides, the interface's own dipole and the other properties are unchecked.", "properties": {"barrier for holes": {"bar": "missed, with an error in a change of 0.63 eV, where 0.5 was allowed and predicting no change gives 1.03", "least_change_taken_as_resolved": "0.65 eV"}}, "failed": {"barrier for electrons": "an error in a change of 1.63 eV, against a bar of 0.50 and 1.60 for predicting no change"}}, "known_limit": "Against 12 measured cases on GaN and SiC, ten of this method's conduction edges were within about 0.8 eV, as often high as low. MgO's was about 3 eV too low, and that of an oxide of Al and Ti 1.5 eV too high. So a change in the barrier for electrons between insulators was no better than predicting none.", "caveats": ["By our own rule, a cell is partly crystallised if its cations' strongest Bragg peak is over half a perfect crystal's. Glassy ones have 0.15 to 0.4 of it, and some lie between.", "The hybrid's gaps of these glasses can miss those of real films by about 2 eV either way. Silica's is 9.9 eV against a measured 8.9 (Afanas'ev and Stesmans, 2000), and MgO's barriers on GaN are 2.3 eV for holes and 0.1 for electrons, against a measured 1.2 and 2.8 (Supardan and colleagues, 2019)."], "quench_ps": 13.8, "partly_crystallised": false, "density_g_cm3": 2.942, "optical_permittivity_zz": 3.325, "gap_ev": {"r2scan": 3.488, "hse06": 4.463, "dielectric_dependent_pbe0": 5.641, "dielectric_dependent_pbe0_with_vibrations": 5.272}, "cations": {"Ca": {"anions_around": 5.25, "median_bond_angstrom": 2.342}, "Ti": {"anions_around": 4.3, "median_bond_angstrom": 1.835}}, "largest_force_left_ev_angstrom": 0.052, "structure_from_learned_potential": {"lattice_angstrom": [[12.006, 0.0, 0.0], [0.0, 12.006, 0.0], [0.0, 0.0, 12.006]], "sites_fractional": [["O", 0.5629, 0.7202, 0.3125], ["O", 0.4465, 0.5641, 0.0924], ["O", 0.8842, 0.679, 0.4579], ["Ti", 0.1167, 0.4489, 0.271], ["O", 0.4509, 0.1865, 0.5999], ["Ca", 0.8195, 0.3731, 0.5393], ["O", 0.3164, 0.8256, 0.3739], ["O", 0.9659, 0.1343, 0.3502], ["O", 0.5825, 0.7298, 0.9132], ["Ca", 0.1105, 0.3542, 0.0386], ["O", 0.1793, 0.9106, 0.0218], ["Ca", 0.5587, 0.3241, 0.5059], ["O", 0.7821, 0.9281, 0.4168], ["Ti", 0.8802, 0.2363, 0.9377], ["Ca", 0.165, 0.1606, 0.2703], ["Ti", 0.3862, 0.0812, 0.5116], ["Ca", 0.7575, 0.754, 0.8409], ["Ca", 0.4552, 0.5848, 0.906], ["Ca", 0.3773, 0.3246, 0.7508], ["Ca", 0.0382, 0.3213, 0.7316], ["Ca", 0.6376, 0.3439, 0.9803], ["O", 0.4956, 0.2717, 0.0936], ["O", 0.3636, 0.9088, 0.8552], ["Ca", 0.0714, 0.7638, 0.9236], ["O", 0.0376, 0.0161, 0.5583], ["O", 0.0992, 0.4437, 0.8756], ["O", 0.9465, 0.4622, 0.646], ["O", 0.8771, 0.3835, 0.9216], ["O", 0.98, 0.94, 0.1198], ["O", 0.3979, 0.0382, 0.0716], ["O", 0.8319, 0.6602, 0.195], ["Ca", 0.8576, 0.7975, 0.071], ["Ti", 0.1031, 0.8823, 0.1871], ["O", 0.2076, 0.9833, 0.2411], ["O", 0.7077, 0.8695, 0.1499], ["O", 0.8368, 0.8216, 0.6729], ["Ca", 0.9797, 0.6766, 0.2992], ["Ca", 0.3881, 0.4095, 0.1843], ["Ca", 0.2412, 0.6689, 0.4286], ["Ti", 0.6299, 0.4621, 0.7059], ["Ca", 0.7503, 0.6606, 0.5857], ["O", 0.7355, 0.1858, 0.9314], ["O", 0.0912, 0.9328, 0.8001], ["O", 0.2093, 0.2511, 0.6937], ["O", 0.2298, 0.6519, 0.9394], ["Ca", 0.1967, 0.3177, 0.5191], ["O", 0.6011, 0.7767, 0.5994], ["Ca", 0.5622, 0.7273, 0.112], ["Ca", 0.5518, 0.5521, 0.3923], ["O", 0.2634, 0.1296, 0.4391], ["O", 0.2128, 0.4837, 0.1608], ["O", 0.729, 0.5708, 0.7522], ["O", 0.5563, 0.4356, 0.8405], ["Ca", 0.8707, 0.2587, 0.2214], ["Ca", 0.2796, 0.6562, 0.1156], ["O", 0.7392, 0.1177, 0.2104], ["Ca", 0.3928, 0.9359, 0.2528], ["Ca", 0.8575, 0.5136, 0.0883], ["Ca", 0.0289, 0.0262, 0.9643], ["O", 0.1292, 0.7736, 0.5381], ["O", 0.8995, 0.6686, 0.9423], ["O", 0.397, 0.1956, 0.8872], ["Ca", 0.1617, 0.0741, 0.6883], ["Ca", 0.9453, 0.8426, 0.5106], ["O", 0.8189, 0.0953, 0.5924], ["Ca", 0.7353, 0.7701, 0.3153], ["O", 0.0986, 0.5554, 0.3754], ["O", 0.0265, 0.8664, 0.3241], ["O", 0.229, 0.5113, 0.5792], ["Ca", 0.8767, 0.989, 0.2663], ["Ca", 0.6786, 0.0815, 0.3867], ["O", 0.1792, 0.3313, 0.3348], ["O", 0.6909, 0.3261, 0.6798], ["Ca", 0.9163, 0.9701, 0.7493], ["O", 0.8493, 0.9311, 0.9226], ["O", 0.0956, 0.6536, 0.7584], ["Ti", 0.1902, 0.5565, 0.8309], ["Ca", 0.4777, 0.7963, 0.4634], ["Ca", 0.7121, 0.1537, 0.7417], ["Ca", 0.7014, 0.9264, 0.5956], ["Ca", 0.6249, 0.2874, 0.2417], ["Ca", 0.1777, 0.9316, 0.4355], ["Ca", 0.4358, 0.0591, 0.7635], ["O", 0.3218, 0.9842, 0.6141], ["O", 0.3222, 0.4951, 0.7909], ["O", 0.3673, 0.6933, 0.7043], ["Ti", 0.3661, 0.5612, 0.6252], ["Ca", 0.5091, 0.8106, 0.762], ["O", 0.7428, 0.3738, 0.1322], ["O", 0.9721, 0.2001, 0.055], ["Ca", 0.2144, 0.8093, 0.7019], ["O", 0.4956, 0.3851, 0.3356], ["O", 0.6674, 0.4958, 0.5384], ["O", 0.0036, 0.2539, 0.5516], ["O", 0.6045, 0.0002, 0.7424], ["Ca", 0.0448, 0.5964, 0.5686], ["Ti", 0.9464, 0.1256, 0.5058], ["O", 0.7141, 0.2634, 0.4112], ["O", 0.4087, 0.6189, 0.4892], ["O", 0.4919, 0.0159, 0.4182], ["Ca", 0.9143, 0.5352, 0.812], ["O", 0.3882, 0.8154, 0.0973], ["O", 0.2557, 0.2411, 0.0972], ["Ca", 0.7126, 0.0208, 0.0423], ["Ti", 0.384, 0.1875, 0.0354], ["Ti", 0.3289, 0.9147, 0.0011], ["O", 0.4757, 0.4484, 0.6341], ["O", 0.9941, 0.4115, 0.188], ["O", 0.1064, 0.7345, 0.154], ["O", 0.9538, 0.1664, 0.8223]]}, "structure_after_r2scan": {"lattice_angstrom": [[11.805, -0.381, 0.007], [-0.381, 12.124, 0.006], [0.007, 0.006, 12.008]], "sites_fractional": [["O", 0.5658, 0.7124, 0.3155], ["O", 0.4442, 0.5692, 0.097], ["O", 0.8831, 0.6762, 0.4594], ["Ti", 0.1147, 0.4474, 0.273], ["O", 0.454, 0.1851, 0.6054], ["Ca", 0.8182, 0.3754, 0.5348], ["O", 0.3192, 0.8242, 0.3688], ["O", 0.9619, 0.1353, 0.3452], ["O", 0.5879, 0.7297, 0.9165], ["Ca", 0.1081, 0.3574, 0.0392], ["O", 0.1851, 0.9126, 0.0225], ["Ca", 0.5571, 0.3229, 0.5045], ["O", 0.7823, 0.9228, 0.4187], ["Ti", 0.8745, 0.2342, 0.9337], ["Ca", 0.1603, 0.1592, 0.2719], ["Ti", 0.3895, 0.0827, 0.512], ["Ca", 0.7649, 0.7488, 0.8428], ["Ca", 0.4629, 0.5773, 0.9126], ["Ca", 0.3793, 0.3275, 0.7578], ["Ca", 0.0412, 0.325, 0.7238], ["Ca", 0.6422, 0.3358, 0.9747], ["O", 0.4871, 0.2798, 0.0875], ["O", 0.371, 0.9061, 0.8563], ["Ca", 0.0772, 0.7584, 0.931], ["O", 0.0346, 0.0207, 0.5552], ["O", 0.0945, 0.4461, 0.8749], ["O", 0.9433, 0.46, 0.6493], ["O", 0.8591, 0.3799, 0.9241], ["O", 0.987, 0.9493, 0.1232], ["O", 0.403, 0.0434, 0.0734], ["O", 0.8305, 0.6555, 0.1965], ["Ca", 0.8664, 0.7936, 0.0744], ["Ti", 0.105, 0.8857, 0.1878], ["O", 0.2132, 0.9877, 0.2458], ["O", 0.7212, 0.8662, 0.1553], ["O", 0.8385, 0.8237, 0.6724], ["Ca", 0.9817, 0.6729, 0.3003], ["Ca", 0.3835, 0.4098, 0.1827], ["Ca", 0.2416, 0.6706, 0.4364], ["Ti", 0.6284, 0.4584, 0.7044], ["Ca", 0.7452, 0.6629, 0.5869], ["O", 0.7283, 0.1748, 0.9323], ["O", 0.0992, 0.9462, 0.7988], ["O", 0.211, 0.2585, 0.6903], ["O", 0.232, 0.6505, 0.9435], ["Ca", 0.2072, 0.3212, 0.5156], ["O", 0.598, 0.7738, 0.6016], ["Ca", 0.5647, 0.7285, 0.1181], ["Ca", 0.5469, 0.5471, 0.3959], ["O", 0.2654, 0.1317, 0.4438], ["O", 0.2111, 0.4859, 0.1611], ["O", 0.7293, 0.5714, 0.7517], ["O", 0.5533, 0.4285, 0.8406], ["Ca", 0.8625, 0.257, 0.2197], ["Ca", 0.2797, 0.6602, 0.1207], ["O", 0.7317, 0.111, 0.2107], ["Ca", 0.3978, 0.945, 0.2525], ["Ca", 0.853, 0.5114, 0.0907], ["Ca", 0.0388, 0.0304, 0.9657], ["O", 0.1299, 0.7765, 0.5395], ["O", 0.9003, 0.6638, 0.9459], ["O", 0.3859, 0.1881, 0.8837], ["Ca", 0.1688, 0.0808, 0.6786], ["Ca", 0.9465, 0.8437, 0.509], ["O", 0.8104, 0.1051, 0.5736], ["Ca", 0.7427, 0.7626, 0.3189], ["O", 0.0986, 0.5549, 0.3751], ["O", 0.025, 0.8633, 0.323], ["O", 0.2212, 0.5129, 0.586], ["Ca", 0.8683, 0.9856, 0.2617], ["Ca", 0.6877, 0.0857, 0.3958], ["O", 0.1786, 0.3315, 0.3313], ["O", 0.6866, 0.3249, 0.6786], ["Ca", 0.9218, 0.9708, 0.7525], ["O", 0.8574, 0.9251, 0.925], ["O", 0.0948, 0.656, 0.7625], ["Ti", 0.192, 0.5609, 0.8298], ["Ca", 0.4827, 0.7937, 0.4585], ["Ca", 0.7229, 0.1561, 0.7351], ["Ca", 0.7053, 0.9246, 0.5958], ["Ca", 0.6116, 0.2794, 0.2406], ["Ca", 0.1832, 0.9292, 0.4347], ["Ca", 0.4419, 0.0583, 0.7628], ["O", 0.3219, 0.982, 0.6119], ["O", 0.3238, 0.4963, 0.7949], ["O", 0.3597, 0.6944, 0.7041], ["Ti", 0.3635, 0.5617, 0.6296], ["Ca", 0.5116, 0.8102, 0.7664], ["O", 0.7354, 0.3678, 0.134], ["O", 0.9694, 0.2017, 0.0482], ["Ca", 0.2159, 0.8166, 0.7041], ["O", 0.4869, 0.3797, 0.3365], ["O", 0.6676, 0.4928, 0.5389], ["O", 0.0109, 0.2596, 0.5431], ["O", 0.6099, 0.9992, 0.7392], ["Ca", 0.0406, 0.5987, 0.5728], ["Ti", 0.9488, 0.1293, 0.4998], ["O", 0.711, 0.2697, 0.4041], ["O", 0.4076, 0.6178, 0.4911], ["O", 0.4942, 0.0247, 0.4162], ["Ca", 0.9124, 0.5297, 0.8159], ["O", 0.3954, 0.8211, 0.0997], ["O", 0.2462, 0.2378, 0.0927], ["Ca", 0.7147, 0.0108, 0.0406], ["Ti", 0.3756, 0.1873, 0.0325], ["Ti", 0.3368, 0.9161, 0.002], ["O", 0.4711, 0.4487, 0.6324], ["O", 0.9888, 0.4111, 0.1892], ["O", 0.0994, 0.7391, 0.1467], ["O", 0.9365, 0.1724, 0.8093]]}, "run_times": ["r²SCAN and HSE06 on the channel's crystal in our DFT code (8 atoms): 8 s on 16 vCPUs (Intel Xeon).", "melt, quench and vibrations of the glass with PET-MAD, 6 runs (110 atoms): 1,774 to 5,575 s each on 4 vCPUs (AMD EPYC).", "r²SCAN relaxation of the glass in our DFT code, 6 runs (110 atoms): 183 to 879 s each on 16 vCPUs (Intel Xeon).", "levels of the glass in our DFT code, once with HSE06 and twice with dielectric-dependent PBE0, 6 runs (110 atoms): 366 to 695 s each on 16 vCPUs (AMD EPYC, Intel Xeon).", "melt and quench of the insulator on the channel with PET-MAD, 10 runs (279 atoms): 782 to 3,190 s each on 16 vCPUs (AMD EPYC, Intel Xeon).", "r²SCAN relaxation of the stack in our DFT code, 10 runs (375 atoms): 190 to 573 s each on 16 vCPUs (AMD EPYC, Intel Xeon)."]}